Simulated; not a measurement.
{"formula": "Li4Ni5O10", "space_group": "P-1", "property": "refractive index and optical absorption", "method": {"name": "r²SCAN+U by independent particles, moved to HSE06's gap, without excitons, local fields, phonons or spin–orbit coupling", "program": "dft", "known_error": "We have no test on magnets, and in our tests on 54 other crystals with direct gaps over 1.2 eV, it missed the refractive index measured below the gap by 3% on average."}, "notes": ["The onsets share the error of HSE06's gap. In our tests on 44 magnetic insulators of 3d metals, HSE06 missed the measured gap, mostly an edge of absorption, by 0.7 eV on average, and was usually too wide.", "The remaining notes are on the crystal's structure and ground state.", "In our tests on oxides of divalent Mn or Ni, the gap in r²SCAN with a U was mostly too narrow, by up to 1.8 eV.", "r²SCAN+U can choose the wrong magnetic order, or give one to a crystal that really has none."], "caution": "Some of these results are doubtful; see the notes after them.", "structure": {"cell": {"a": 5.032, "b": 5.768, "c": 6.354, "alpha": 104.72, "beta": 96.67, "gamma": 107.58}, "sites": [["Li", "2i", 0.1966, 0.8853, 0.3903], ["Li", "2i", 0.3996, 0.307, 0.8117], ["Ni", "1a", 0, 0, 0], ["Ni", "2i", 0.2031, 0.4029, 0.3997], ["Ni", "2i", 0.3952, 0.7973, 0.7978], ["O", "2i", 0.1041, 0.9185, 0.7007], ["O", "2i", 0.1241, 0.4662, 0.6839], ["O", "2i", 0.3266, 0.337, 0.1267], ["O", "2i", 0.3327, 0.8745, 0.0913], ["O", "2i", 0.4793, 0.7381, 0.514]], "relaxed_in": "r²SCAN+U (U = 2.4 eV on Ni)", "starting_structure": "a calculated one from the Materials Project"}, "values": {"refractive_index_at_long_wavelengths": 2.5, "electronic_permittivity": 6.27, "refractive_index_at_589_nm": 2.82, "refractive_index_at_589_nm_by_polarisation": {"at 26° from b": 2.57, "at 18° from a": 2.86, "at 42° from c": 3.02}, "birefringence_at_long_wavelengths": 0.375, "birefringence_at_589_nm": 0.458, "abbe_number": null, "onset_of_direct_absorption_at_1_per_μm_eV": 2.23, "onset_above_band_gap_eV": 0.17, "onset_of_direct_absorption_at_10_per_μm_eV": 2.8, "direct_absorption_at_589_nm_per_μm": 0, "efficiency_of_an_ideal_solar_cell_0.5_μm_thick_by_direct_absorption_percent": 16.0}, "ground_state": {"method": "r²SCAN+U", "program": "dft", "energy_above_hull_meV_per_atom": 17, "magnetic_order": "antiferromagnetic"}, "notes_on_the_results": {"notes": ["Every transition is moved up by 1.30 eV, which makes the least direct gap 2.22 eV, as in HSE06. The band gap in HSE06 is 2.06 eV, and without phonons nothing is absorbed between the two.", "The transition across r²SCAN+U's least direct gap is forbidden or nearly so: its Kane energy 2|p|²/m is under 0.01 eV. The first transition at that point whose mean Kane energy is 1 eV or more lies 2.83 eV higher.", "The polarisations' onsets lie close together: their spread, from where one reaches 1 per μm to where all do, is 0.05 eV.", "Up to 9 eV, the mean ε₂, smoothed by 0.1 eV, has peaks of 3.9 at 3.1 eV and 9.4 at 4.0 eV.", "The mean index rises by 0.2450 from 656 to 486 nm, for an Abbe number of 7.5, which doesn't count, since the crystal absorbs at or near those wavelengths.", "Sunlight (AM1.5G) offers 13.2 mA/cm² above the band gap of 2.06 eV, of which a film 500 nm thick on a mirror, with no reflection at its front, absorbs 9.9 by direct transitions. With only the radiative loss of a perfect absorber with that gap, a film's efficiency would be 16.0%. That is as uncertain as the absorption near the edge.", "The shift exceeds the gap that it corrects, so the strength of the absorption near the edge is uncertain. Where that absorption is strong, the index is uncertain too, even at long wavelengths. In a magnet one shift for all transitions is crude, and those within an ion's own shell, which colour many such crystals, are missing."]}, "run_times": {"this_property": ["HSE06 single point with band energies (38 atoms, 24 k-points, bands at 7 k-points, spin-polarised): 2.1 min on 16 vCPUs (Intel Xeon).", "r²SCAN+U single point with independent-particle optics (38 atoms, 126 k-points, 63-point k-mesh for the optics, 298 bands, k·p interpolation between the k-points, spin-polarised): 5.3 min on 16 vCPUs (Intel Xeon).", "r²SCAN+U single point with independent-particle optics (38 atoms, 126 k-points, 1 k-point for the optics, 95 empty bands, spin-polarised): 2.8 min on 16 vCPUs (Intel Xeon).", "Together these used 2.7 vCPU-hours."]}}